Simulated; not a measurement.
{"formula": "CoSi", "space_group": "P2_13", "property": "relaxed structure and ground state", "method": {"name": "BLYP", "program": "dft", "in_general": "The crystal is relaxed with density functional theory in a plane-wave PAW code, using BLYP, a GGA functional, with spin. DFT starts from a learned potential's guess (PET-MAD or PET-OMat) where that lies near the starting structure, and from the starting structure too where the guess goes far. A few collinear magnetic orders are tried wherever a moment survives, and the relaxation keeps the starting symmetry unless such an order lowers it. All this is at 0 K, for perfectly ordered crystals, without zero-point energy, spin–orbit coupling, a Hubbard U or long-range dispersion forces."}, "structure": {"cell": {"a": 4.503}, "sites": [["Co", "4a", 0.1101, 0.1101, 0.1101], ["Si", "4a", 0.409, 0.409, 0.409]], "relaxed_in": "BLYP", "starting_structure": "a measured one from the Crystallography Open Database", "before_relaxation": {"space_group": "P2_13", "cell": {"a": 4.438}, "sites": [["Co", "4a", 0.11, 0.11, 0.11], ["Si", "4a", 0.407, 0.407, 0.407]]}}, "values": {"volume_Å3_per_atom": 11.41, "density_g_per_cm3": 6.33, "formation_energy_eV_per_atom": -0.291, "band_gap_eV": 0.0, "magnetic_order": "none"}, "measured": ["Measured at an unlisted temperature: a = 4.438 Å (Boren, Arkiv foer Kemi, Mineralogi och Geologi, A 11, 1, 1933; COD 1010036). Cells that old were often given in kX units, and so may be 0.2% too short. The relaxed volume is 4.5% larger. In the measured cell, the relaxed fractional coordinates put every atom within 0.02 Å of its measured place."], "notes_on_the_results": {"notes": ["Relaxed CoSi: space group P2_13, 8 atoms in the primitive cell, 11.41 Å³ per atom, 6.33 g/cm³", "Neighbours: Co has 7 Si (1 at 2.33, 3 at 2.35 and 3 at 2.51 Å) and 6 Co at 2.76 Å. Si has 7 Co (1 at 2.33, 3 at 2.35 and 3 at 2.51 Å) and 6 Si at 2.79 Å.", "Formation energy: −0.291 eV per atom, from ferromagnetic hcp Co (space group P6_3/mmc) and Si (space group Fd-3m).", "Magnetism: no moments. No lower state came from starting with parallel or opposed spins.", "Band gap (BLYP): none, as the valence and conduction bands overlap, by at least 0.20 eV. The density of states at the Fermi level, averaged over about 0.1 eV, is 0.21 per eV per atom."]}, "run_times": {"this_calculation": ["The learned potential PET-OMat, first guess at the structure, which DFT may not use (8 atoms): 12 s on 4 vCPUs (AMD EPYC).", "BLYP single point, 7 runs: from 3 s (8 atoms, 432 k-points, light settings) to 11 s (16 atoms, 6×6×6 k-mesh, spin-polarised, light settings) on 4 vCPUs (AMD EPYC), summing to 43 s.", "BLYP single point, 3 runs (16 atoms, 216 k-points, spin-polarised, light settings): 7 to 8 s each on 16 vCPUs (AMD EPYC), summing to 22 s.", "BLYP relaxation (8 atoms, 432 k-points, 7 steps): 7 s on 4 vCPUs (AMD EPYC).", "BLYP single point with band energies, 3 runs (8 atoms, 432 k-points): from 4 s (bands at 13 k-points) to 14 s (bands at 426 k-points) on 4 vCPUs (AMD EPYC), summing to 26 s.", "Together these used 12 vCPU-minutes."]}}